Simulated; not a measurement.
{"formula": "RbGdMgTe3", "space_group": "Cmcm", "property": "electric field gradients and quadrupole couplings", "method": {"name": "r²SCAN+rVV10", "program": "dft", "known_error": "In our tests on 74 crystals, none a known magnet or with a U, 83 quadrupole couplings lay typically 10% from the measured ones, but small ones can be far off, and in four salts with nearly degenerate d orbitals Fe's Mössbauer splittings were mostly 1.6 to 3 times too large."}, "notes": ["The gradients are for atoms at rest. Vzz is the tensor's principal value of largest size. A coupling is the size of eQVzz/h, for the isotope's tabulated quadrupole moment Q (Stone, IAEA, INDC(NDS)-0833, 2021). A site's number counts its element's sites in the structure's order.", "Spin–orbit coupling is left out, which can move the gradients at and beside Gd and Te. In our tests it moved some heavy elements' by next to nothing, and Bi's in Bi₂Se₃ by over half.", "The gradient at Gd is less sure than the known error says: in our tests on three metals, Gd's was 0.4 to 1.6 times the measured one.", "The gradients are those of the magnetic state, whose order, uneven filling of the orbitals or slight distortion can give a site a gradient or an asymmetry that the structure's symmetry forbids. Where it makes a site's atoms differ, the largest is given. An NQR line leaves out the hyperfine field of that order, which would split it.", "The remaining notes are on the crystal's structure and ground state.", "The gap in r²SCAN+rVV10 is typically 20 to 30% too narrow, by our tests.", "With spin–orbit coupling a gap in r²SCAN+rVV10 is usually too narrow, so it needn't be nearer the real one than the gap without.", "r²SCAN+rVV10 can choose the wrong magnetic order, or give one to a crystal that really has none."], "caution": "The crystal's structure or ground state is in some doubt; see the notes after the results.", "values": {"sites": {"Rb": {"Vzz_1e21_V_per_m2": -0.23, "asymmetry": 0.43, "isotope": "87Rb", "quadrupole_coupling_size_MHz": 0.743, "highest_NQR_line_MHz": 0.383}, "Gd": {"Vzz_1e21_V_per_m2": 6.94, "asymmetry": 0.15, "isotope": "155Gd", "quadrupole_coupling_size_MHz": 213, "highest_NQR_line_MHz": 107}, "Mg": {"Vzz_1e21_V_per_m2": -0.87, "asymmetry": 0.2, "Vzz_axis": "along c", "isotope": "25Mg", "quadrupole_coupling_size_MHz": 4.18, "highest_NQR_line_MHz": 1.24}, "Te1": {"Vzz_1e21_V_per_m2": 4.8, "asymmetry": 0.17}, "Te2": {"Vzz_1e21_V_per_m2": 9.92, "asymmetry": 0.2}}}, "structure": {"cell": {"a": 4.521, "b": 15.958, "c": 11.864}, "sites": [["Rb", "4c", 0, 0.2528, 0.25], ["Gd", "4a", 0, 0, 0], ["Mg", "4c", 0, 0.5374, 0.25], ["Te", "4c", 0, 0.9329, 0.25], ["Te", "8f", 0, 0.3706, 0.5542]], "relaxed_in": "r²SCAN+rVV10", "starting_structure": "a calculated one, made by putting other elements into a structure from the Materials Project or the Crystallography Open Database and relaxing it with the learned potential PET-OMat"}, "ground_state": {"method": "r²SCAN+rVV10", "program": "dft", "energy_above_hull_meV_per_atom": 9, "magnetic_order": "antiferromagnetic"}, "notes_on_the_results": {"notes": ["The remaining notes are on the crystal's structure and ground state.", "The ground state's band edges weren't searched for again with spin–orbit coupling, so its gap with that may be too wide."]}, "run_times": {"this_property": ["r²SCAN+rVV10 single point with electric field gradients (24 atoms, 48 k-points, spin-polarised): 2.6 min on 16 vCPUs (Intel Xeon)."]}}